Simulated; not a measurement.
{"formula": "Sr2P2S6", "space_group": "P2_1/c", "property": "point defect", "of": {"defect": "As on S's site", "site": ["S", "4e", 0.2794, 0.688, 0.9633]}, "method": {"name": "r²SCAN supercell at one k-point, searched from several starting structures in PBEsol, corrected for its size, and set against HSE06's band edges", "program": "VASP 6.6.1, with our DFT code for the band edges and the permittivity, and pydefect 0.10.1 for the correction", "known_error": "Twenty-four acceptors' levels were 0.26 eV from measured ones on average, and mostly too deep; formation energies were 0.5 eV off for Schottky and Frenkel pairs, nearly all in halides, and a like calculation of neutral oxygen vacancies was 0.8 eV off."}, "notes": ["The remaining notes are on the crystal's structure and ground state.", "The gap in r²SCAN is typically 20 to 30% too narrow, by our tests."], "caution": "Some of these results are doubtful; see the notes after them.", "structure": {"cell": {"a": 6.717, "b": 7.632, "c": 11.436, "beta": 124.27}, "sites": [["Sr", "4e", 0.2092, 0.1132, 0.2493], ["P", "4e", 0.1285, 0.6071, 0.0655], ["S", "4e", 0.0894, 0.2025, 0.9415], ["S", "4e", 0.2794, 0.688, 0.9633], ["S", "4e", 0.3602, 0.5037, 0.2589]], "relaxed_in": "r²SCAN", "starting_structure": "a calculated one from the Materials Project"}, "values": {"host_band_gap_eV": 4.27, "stable_charges": [3, 2, 1, 0, -1], "transition_levels": [{"charges": "+3/+2", "above_valence_band_eV": null, "below_conduction_band_eV": null}, {"charges": "+2/+1", "above_valence_band_eV": null, "below_conduction_band_eV": null}, {"charges": "+1/0", "above_valence_band_eV": 1.38, "below_conduction_band_eV": 2.89}, {"charges": "0/-1", "above_valence_band_eV": 1.92, "below_conduction_band_eV": 2.35}], "formation_energy_with_fermi_level_at_valence_band_top_eV": {"+3": null, "+2": -0.24, "+1": 0.2, "0": 1.59, "-1": 3.51}, "formation_energy_with_fermi_level_in_mid_gap_eV": 1.37, "growth_for_these_energies": {"favours_the_defect": "most", "chemical_potentials_from_elements_at_0_K_eV": {"As": 0.0, "S": -0.85}, "in_equilibrium_with": ["elemental As", "elemental P", "solid SrS from the Materials Project"]}, "unpaired_electrons": {"+3": null, "+2": 1, "+1": 0, "0": 1, "-1": 0}, "capture_of_a_carrier": {"charge_before": 0, "captures": "electron", "zero_phonon_line_eV": 2.35, "relaxation_energy_eV": 0.6, "mean_phonon_energy_meV": 34, "huang_rhys_factor": null, "classical_barrier_to_nonradiative_capture_eV": null, "emission_peak_if_radiative_eV": 1.76, "emission_width_at_300_K_eV": 0.44}}, "ground_state": {"method": "r²SCAN", "program": "our DFT code", "energy_above_hull_meV_per_atom": 0, "magnetic_order": "none"}, "notes_on_the_results": {"notes": ["Charges from +3 to −1 were calculated, in a supercell of 60 atoms whose images lie 10.2 Å apart. There, at one mean-value k-point, away from Γ, VASP relaxed 18 defect structures with PBEsol, and then, with r²SCAN, the best at each charge that the defect held. A relaxation stops, often at its first step in the second functional, once it is predicted to gain under 4 meV more in the first or 8 meV in the second, and that gain is counted. One that runs out of steps may have up to 50 meV left. The size correction (after Kumagai and Oba) uses a static permittivity of 7.9 to 8.9 by axis. Of three sites it is on the one that is lowest at a charge of −1, by 0.03 and 0.15 eV in PBEsol. Its other charges were started only there, and on another site its levels may differ.", "Aligned by the mean electrostatic potential, HSE06's valence-band top lies 0.44 eV below r²SCAN's, and its conduction-band bottom 0.26 eV above r²SCAN's, whose gap is 3.57 eV with the supercell's settings. Unless it is said below, a deep level stays put while those edges move, so its depth changes by that edge's shift.", "At a charge of −1, it has 1 P at 2.18 Å, where S had 1 P at 2.03 Å, and lies 0.3 Å off the site. At a charge of 0, with one unpaired electron and 69% of the atoms' spin on one As, it has 1 P at 2.24 Å, where S had 1 P at 2.03 Å, and lies 0.3 Å off the site. At a charge of +1, it has 1 P at 2.31 Å and 1 S at 2.42 Å, where S had 1 P at 2.03 Å, and lies 0.8 Å off the site, and 3 S atoms have moved 0.6 to 0.8 Å towards the defect's site. At a charge of +2, with one unpaired electron and 56% of the atoms' spin on one As, it has 1 S at 2.33 Å and 1 P at 2.43 Å, where S had 1 P at 2.03 Å, and lies 0.9 Å off the site, and 3 S atoms have moved 0.6 to 0.8 Å towards the defect's site. At a charge of +3, it has 3 S at 2.32 to 2.39 Å, where S had 1 P at 2.03 Å (of which 1 P is now 3.92 Å away), and lies 2.2 Å off the site.", "At a charge of 0 the defect can capture an electron from the conduction-band bottom, which frees 2.35 eV. The atoms then move, by 4.4 amu^½ Å in mass-weighted distance, and give 0.60 eV to phonons, so the emission peaks at 1.76 eV. Of that relaxation, 0.18 eV is the correction for the cell's size, mostly for the ions' polarisation beyond it. The motion and its forces are only those within the cell. By the forces that set off that motion, the phonons' mean energy is 34 meV. That makes the band 0.34 eV wide at half its height in the cold, and 0.44 eV at 300 K. The classical barrier to capture and the Huang–Rhys factor are too sensitive to the small forces that were left on the initial structure to be given. Any error in HSE06's gap passes into these energies. Stiff modes rule the phonons' mean energy, so a Huang–Rhys factor made from it would be a lower bound. The electron is taken from its band's edge, though by this method it first traps itself in this crystal, by 0.61 eV, which would lower the zero-phonon line by as much. In our tests in GaN, this method's emission peaks were 0.15 to 0.9 eV too low.", "That near the valence-band top, and at so high a charge, (+3/+2) may not lie in the gap at all, given the error of the correction for the cell's size.", "Where this defect's charge is +3, an atom has left its site, or a carrier lies some way off, so the defect has no clear centre. The size correction's point charge is then put at whichever of several places, among the defect's parts, makes the correction largest. One point charge describes so extended a defect only roughly, so that energy and its levels are less sure.", "With the Fermi level near enough to the valence-band top, or less than 0.77 eV below the conduction-band bottom, its energy may be below zero, and if so it would form until it had pushed the Fermi level back.", "The size correction reaches 1.8 eV, so the energy at a charge of +3 is less sure. The level (+3/+2) lies inside r²SCAN's own valence band, and would leave the gap if it moved with that edge to HSE06's. By this method, the last hole at a charge of +3 is bound hardly more deeply, if at all, than one that traps itself in the perfect crystal, which gains perhaps 0.19 eV with its self-interaction avoided. So it may belong or pass to the host, and that charge may not be stable. At a charge of +3 it has moved so far that it is really an interstitial beside a vacancy. Only the nearest neighbours are listed, so longer bonds may be left out. HSE06 often makes so wide a gap too narrow, by a few tenths of an eV or, in the widest, by over 2 eV, so levels may lie further from one edge or both than is given, and one just inside the true gap may be missed. The edges' error also passes into the formation energies of charged states, and of those with a shallow or localised carrier.", "At one or more charges, the potentials at the distant atoms, on which the correction for the supercell's size is aligned, disagree among themselves. So that correction is unusually uncertain there, and the values that it's likeliest to spoil aren't given.", "With two or more holes, this defect may have a lower structure than the search found, since the atoms around it can then bond or move in more ways than were tried. So the values that this is likeliest to change aren't given, and the others are for the structures that were found."]}, "run_times": {"this_property": ["Our DFT code, r²SCAN single point (20 atoms, 24 k-points): 18 s on 4 vCPUs (Intel Xeon Platinum 8259CL).", "Our DFT code, HSE06 single point with band energies (20 atoms, 12 k-points, bands at 1 k-point): 78 s on 16 vCPUs (AMD EPYC).", "Our DFT code, r²SCAN single point with band energies (20 atoms, 36 k-points, bands at 4 k-points): 17 s on 4 vCPUs (AMD EPYC).", "Our DFT code, r²SCAN DFPT Γ-point phonons, permittivity and Born charges with their ground state (20 atoms, 24 k-points, further k-points of its own for the field's response): 48 s on 16 vCPUs (AMD EPYC).", "pydefect, finite-size charge corrections, 21 runs: 2 to 3 s each on 4 vCPUs (AMD EPYC), summing to 60 s.", "Its runs, timed or not, include those on the perfect crystal, and any on an element, but not those behind its hull of competing phases."]}}